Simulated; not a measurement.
{"formula": "Sr2BiScO6", "space_group": "P2_1/c", "property": "point defect", "of": {"defect": "Zr on Sc's site"}, "method": {"name": "DD-RSH-CAM supercell at one k-point, with the atoms held where r²SCAN left them after a search in PBEsol, and corrected for its size", "program": "VASP 6.6.1, with our DFT code for the band gap and the permittivities, and pydefect 0.10.1 for the correction", "known_error": "Seventeen donors' levels were 0.19 eV from measured ones on average, but the six deeper than 0.1 eV were 0.4 off and the worst 1.7."}, "notes": ["Charges from +1 to −3 were calculated, in a supercell of 80 atoms whose images lie 11.6 Å apart. There, at one mean-value k-point, away from Γ, VASP relaxed 17 defect structures with PBEsol, and then, with r²SCAN, the best at each charge that the defect held. A relaxation stops, often at its first step in the second functional, once it is predicted to gain under 4 meV more in the first or 8 meV in the second, and that gain is counted. One that runs out of steps may have up to 50 meV left. The size correction (after Kumagai and Oba) uses a static permittivity of 19 to 22 by axis.", "Where Zr has a partly filled d or f shell, its levels are less sure, since its structures and spins are r²SCAN's, and a hybrid too can misplace such a shell.", "Only the nearest neighbours are listed, so longer bonds may be left out.", "In our tests on nine oxides of Zn, Cd or main-group metals, DD-RSH-CAM's gap was always wider than the measured one, by 0.7 eV on average. So this gap may be too wide, and levels may lie nearer one edge or both than is given.", "The remaining notes are on the crystal's structure and ground state.", "The gap in r²SCAN is typically 20 to 30% too narrow, by our tests."], "caution": "Some of these results are doubtful; see the notes after them.", "structure": {"cell": {"a": 5.784, "b": 5.827, "c": 10.031, "beta": 125.2}, "sites": [["Sr", "4e", 0.2572, 0.0334, 0.7501], ["Bi", "2a", 0, 0, 0], ["Sc", "2d", 0.5, 0, 0.5], ["O", "4e", 0.1758, 0.0187, 0.2499], ["O", "4e", 0.2512, 0.7135, 0.0391], ["O", "4e", 0.3257, 0.2134, 0.0391]], "relaxed_in": "r²SCAN", "starting_structure": "a calculated one from the Alexandria database"}, "values": {"host_band_gap_eV": 5.01, "stable_charges": null, "transition_levels": [{"charges": "+1/-1", "above_valence_band_eV": null, "below_conduction_band_eV": null}, {"charges": "-1/-3", "above_valence_band_eV": null, "below_conduction_band_eV": null}]}, "ground_state": {"method": "r²SCAN", "program": "our DFT code", "energy_above_hull_meV_per_atom": 0, "magnetic_order": "none"}, "notes_on_the_results": {"notes": ["VASP then ran DD-RSH-CAM on four of the defect's structures and on the perfect cell, with the atoms held. Those are the states that were stable in r²SCAN or might become so, and the hybrid hasn't tested any other charge. The valence-band top is the perfect cell's highest level, moved by r²SCAN's step from its k-point to the true top, and the gap of 5.0 eV is DD-RSH-CAM's by our DFT code. These values leave out spin–orbit coupling, which widens the ground state's gap by 0.04 eV. DD-RSH-CAM's share of exact exchange falls from 100% at short range to 23% at long range, which is the inverse of the crystal's electronic permittivity, and is half way between at 0.3 Å.", "The study in r²SCAN has these doubts. At a charge of −1, but for the move of the conduction-band bottom to HSE06's, electrons are bound hardly more deeply than in the perfect crystal, if at all, and may lie on the host. So that charge isn't counted. At a charge of −3, but for the move of the conduction-band bottom to HSE06's, electrons are bound hardly more deeply than in the perfect crystal, if at all, and may lie on the host. So that charge isn't counted. Whether a charge more negative than 0 is stable isn't known, since that turns on an energy that this method can't give. The hybrid ran only on its structures, so a level beside a charge of −1 and −3 isn't settled here either.", "As the Fermi level rises through the gap, the defect's charge seems to go from +1 to −1, then −3. (+1/−1) isn't settled: at a charge of 0, the search for a trapped electron found only one that has at most a quarter of its orbital on any one atom, and whose depth this method can't give. Such a carrier can still be a small polaron that one atom shares with its neighbours. By r²SCAN or r²SCAN+rVV10, with the self-interaction taken out, most that we examined had over two thirds of their orbital on seven atoms. Whatever that state's energy, the charges +1 and −1 cross 3.86 eV above the valence-band top and 1.15 eV below the conduction-band bottom, so the donor level is at least that deep. The charge of −1 may not be stable at all, since the state at a charge of 0 may lie lower. (−1/−3) isn't settled, and came out 4.00 eV above the valence-band top and 1.01 eV below the conduction-band bottom. It takes more than one electron at once (negative U), and there the charge −2 lies 0.17 eV higher.", "Counting from the valence-band top, the study from r²SCAN's energies, in HSE06's gap of 3.7 eV, has (+1/−1) unsettled at 3.04 eV; (−1/−3) at 3.20 eV. That puts (−1/−3) 0.51 eV below HSE06's conduction-band bottom. Not all of that study's levels are settled.", "At a charge of +1, it has 6 O at 2.08 Å, where Sc had 6 O at 2.10 Å. At a charge of −1, it has 6 O at 1.96 to 2.11 Å, where Sc had 6 O at 2.10 Å. At a charge of −3, it has 6 O at 1.98 to 2.13 Å, where Sc had 6 O at 2.10 Å.", "At a charge of −1, DD-RSH-CAM leaves a force of 0.9 eV/Å, net of any in the perfect cell, on an atom, so that state might gain up to some tenths of an eV by relaxing."]}, "run_times": {"this_property": ["Our DFT code, r²SCAN DFPT permittivity and Born charges with their ground state (20 atoms, 60 k-points, 144-point k-mesh for the field's response in a reduced basis): 3.9 min on 16 vCPUs (Intel Xeon).", "Our DFT code, RPA@r²SCAN dielectric matrix at one q-point with its ground state (20 atoms, 2 k-points, 1,152 empty bands, 150 eV screening cutoff): 18 s on 16 vCPUs (AMD EPYC).", "Our DFT code, DD-RSH-CAM single point (20 atoms, 36 k-points): 54 s on 16 vCPUs (AMD EPYC).", "Our DFT code, DD-RSH-CAM's screened stand-in single point with band energies (20 atoms, 36 k-points, bands at 5 k-points): 2.0 min on 16 vCPUs (AMD EPYC).", "Our DFT code, r²SCAN single point (20 atoms, 36 k-points): 10 s on 4 vCPUs (Intel Xeon).", "Our DFT code, HSE06 single point with band energies (20 atoms, 36 k-points, bands at 5 k-points): 91 s on 16 vCPUs (Intel Xeon).", "Our DFT code, r²SCAN single point with band energies (20 atoms, 64 k-points, bands at 4 k-points): 52 s on 4 vCPUs (Intel Xeon).", "Our DFT code, r²SCAN DFPT Γ-point phonons, permittivity and Born charges with their ground state (20 atoms, 60 k-points, 144-point k-mesh for the field's response in a reduced basis): 12 min on 16 vCPUs (Intel Xeon).", "pydefect, finite-size charge corrections, 26 runs: 2 to 3 s each on 4 vCPUs (AMD EPYC), summing to 63 s.", "Its runs, timed or not, include those on the perfect crystal, and the semilocal search for the defect's structures."]}}